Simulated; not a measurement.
{"formula": "CoCrTe6", "space_group": "R-3", "property": "magnetic ground state among collinear orders", "method": {"name": "r²SCAN", "program": "dft", "known_error": "On metals of V to Ni other than oxides and halides in our tests, it told rightly whether a magnet has a net moment or is an antiferromagnet in 82 of 96, made strong magnets' net moments 14% too large on average, and gave moments to 13 of 22 that have no magnetic order. Its competing phases and elements may have used any of our builds. Put on one zero, their energies agreed within 0.13 meV per atom in nine of ten, but about one magnetic run in fifty ended in another state."}, "notes": ["The moments are spins alone, and a site's is that within a sphere whose radius is about 0.4 of its atom's shortest bond.", "The values with spin–orbit coupling rest on a further run, with no atom moved and the spins started along c. All the others leave it out.", "Plain r²SCAN's moments in the antiferromagnetic metals that we tested were about right where the measured ones are large, but 1 to 2 μB too high where those are about 2 μB or less. Plain r²SCAN also gives moments, small or large, to many metals that have no magnetic order."], "caution": "Some of these results are doubtful; see the notes after them.", "values": {"magnetic_order": "antiferromagnetic", "kind_of_order_is_decided_in_this_method": true, "net_moment_μB_per_formula_unit": 0.0, "site_moments_μB": {"Cr": [3.17, -3.17], "Te": [0.06, -0.06]}, "with_spin_orbit": {"sizes_of_spin_moments_μB": {"Cr": 3.18}}, "without_it_on_the_same_k_points": {"sizes_of_spin_moments_μB": {"Cr": 3.17}}, "list_of_orders": [{"order": "the ground state's order (spins opposed in 2/3 of the Cr–Cr pairs at 6.48 Å)", "energy_meV_per_magnetic_atom": -29}, {"order": "spins opposed in 1/3 of the Cr–Cr pairs at 6.48 Å", "energy_meV_per_magnetic_atom": -27}, {"order": "spins opposed in all of the Cr–Cr pairs at 6.48 Å", "energy_meV_per_magnetic_atom": -10.0}, {"order": "parallel spins", "energy_meV_per_magnetic_atom": 0}]}, "structure": {"cell": {"a": 6.732, "c": 15.552}, "sites": [["Co", "3a", 0, 0, 0], ["Cr", "3b", 0, 0, 0.5], ["Te", "18f", 0.0045, 0.3673, 0.42]], "relaxed_in": "r²SCAN", "starting_structure": "a calculated one from the Alexandria database"}, "ground_state": {"method": "r²SCAN", "program": "dft", "energy_above_hull_meV_per_atom": 138}, "notes_on_the_results": {"notes": ["By their coarse meshes of k-points, the list's energies can be several meV off.", "Spins are opposed in 2/3 of the Cr–Cr pairs at 6.48 Å and in 2/3 at 6.73 Å. The spins form alternating (012) layers, 4.7 Å apart. With its spins parallel, the net moment is 2.83 μB per formula unit, which counts the spin outside the spheres too.", "This is the lowest state found from 11 collinear starts. The list's distances and energies, per Cr, are from rougher runs with fewer k-points, on the structure relaxed from parallel spins. With the full k-points, and relaxed only where that promised a gain, this state lies 23 meV per Cr below parallel spins. Relaxing this order promised next to no gain, so its structure is the one to which the parallel start relaxed."]}}